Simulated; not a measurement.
{"formula": "LaIr2P2", "space_group": "P4/nmm", "property": "Mössbauer parameters", "of": {"nucleus": "193Ir"}, "method": {"name": "r²SCAN", "program": "dft", "known_error": "These runs use's own PAW data, which differ from the ground state's."}, "notes": ["Spin–orbit coupling is left out, which can move the gradients at and beside Ir. In our tests it moved some heavy elements' by next to nothing, and Bi's in Bi₂Se₃ by over half."], "caution": "Some of these results are doubtful; see the notes after them.", "structure": {"origin_choice": 2, "cell": {"a": 4.195, "c": 9.667}, "sites": [["La", "2c", 0.25, 0.25, 0.2579], ["Ir", "2a", 0.75, 0.25, 0], ["Ir", "2c", 0.25, 0.25, 0.6109], ["P", "2b", 0.75, 0.25, 0.5], ["P", "2c", 0.25, 0.25, 0.8614]], "relaxed_in": "r²SCAN", "starting_structure": "a calculated one from the Open Quantum Materials Database"}, "values": {"sites": {"Ir1": {"isomer_shift_mm_per_s": -1.04, "quadrupole_splitting_mm_per_s": -3.26, "Vzz_1e21_V_per_m2": -21.1, "asymmetry": 0, "Vzz_axis": "along c"}, "Ir2": {"isomer_shift_mm_per_s": 0.56, "quadrupole_splitting_mm_per_s": -0.13, "Vzz_1e21_V_per_m2": -0.83, "asymmetry": 0, "Vzz_axis": "along c (towards a neighbouring P)"}}, "mean_isomer_shift_mm_per_s": -0.24}, "ground_state": {"method": "r²SCAN", "program": "dft", "energy_above_hull_meV_per_atom": 19, "magnetic_order": "none"}, "notes_on_the_results": {"notes": ["The parameters are for atoms at rest. Velocities are for the γ ray of 73 keV. The splitting has the sign of eQVzz, for the ground level's tabulated quadrupole moment Q of +751 mb (Stone, IAEA, INDC(NDS)-0833, 2021). A site's number counts its element's sites in the structure's order.", "At Ir2, a coarser mesh of k-points changes the quadrupole splitting by 0.01 mm/s.", "By Löwdin's projections in the DFT code, Ir1's d orbitals hold 8.03 electrons, and dxy + dx²−y² − (dxz + dyz)/2 − dz² is −0.20, with z along the axis of Vzz; Ir2's d orbitals hold 8.02 electrons, and dxy + dx²−y² − (dxz + dyz)/2 − dz² is −0.13, with z along the axis of Vzz. These counts move charge from anions to cations, so they compare only between sites with like neighbours, and to about 0.03 electron. A positive imbalance makes Vzz more positive, but uneven p orbitals, which aren't counted, often outweigh it.", "The isomer shift is against Ir metal, from the density at the nucleus by a straight line that is fitted to the measured shifts of 7 sites. So few sites make the known error itself unsure, and five of them are complex ions, which we calculated in salts of our own choice.", "The remaining notes are on the crystal's structure and ground state.", "The crystal lies 19 meV per atom above another structure of this formula, one from our own calculations in space group C2."]}, "run_times": {"this_property": ["r²SCAN single point with electric field gradients (10 atoms, 2,352 k-points): 63 s on 4 vCPUs (Intel Xeon).", "r²SCAN single point with electric field gradients on a coarser k-mesh as a check (10 atoms, 1,152 k-points): 49 s on 4 vCPUs (Intel Xeon).", "r²SCAN single point (10 atoms, 576 k-points): 23 s on 4 vCPUs (AMD EPYC).", "Together these used 9.0 vCPU-minutes."]}}